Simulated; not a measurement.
{"step": "MoO(NH2)* → Mo(NH2)* + O*", "face": "β-Mo₂N(001)", "about": "Part of a network of reactions for the thermal atomic layer deposition of Mo2N on itself. The slab was cut from the crystal at rev-vdW-DF2's lattice (a = 4.244, c = 7.987 Å), and is 10.3 Å thick, with its lowest 67% of atoms held and Mo and N outermost. In rev-vdW-DF2 it had the lowest surface energy of 12 endings with the film's own formula, of 8 low-index faces that aren't polar, each in its smallest cell. In rev-vdW-DF2's tests of this slab with Cl, CO and an adatom, a finer k-mesh than the energies' moved an energy of adsorption by up to 0.03 eV (1.3%), a wider cell (where the site was the same) by 0.01 eV (0.4%), and more held layers by 0.01 eV (0.6%), where the percentages are of those energies' mean size. In rev-vdW-DF2 3.5% of the bulk crystal's phonon modes are imaginary, down to 125i cm⁻¹, so it may distort, though this slab didn't. By that functional's static energies this ending would take up more N wherever the film is stable, so a lone fragment here binds to a face that would probably be partly covered. Vibrations are taken on a rigid slab, so by the reduced mass the stretch of a bond to one of its N, other than H's, can be a quarter or more too low. The film is taken to be this form of the crystal, though it may grow in another, or be amorphous.", "method": "Plane-wave PAW DFT in our DFT code. rev-vdW-DF2 made the structures and vibrations, from starts that learned potentials proposed, and r²SCAN+rVV10, optB88-vdW and RPBE are single points on those structures. optB88-vdW is close kin to rev-vdW-DF2, so their agreement shows little, and RPBE has no dispersion, so it binds large fragments too weakly. A star marks what is adsorbed. Each fragment is alone in its cell on a clean face, where a film that grows is crowded and rough. Energies are electronic, with no zero-point energy unless they say so. The slab is Mo72N36, with its lowest 72 atoms held, in a cell of 1.08 nm² by 25 Å, with a dipole correction. Its k-mesh is 2×2 shifted for structures and 3×3 shifted for energies, which are extrapolated from a Gaussian smearing of 0.2 eV. Each energy had a search for lower electronic states. rev-vdW-DF2's also tested for a magnet, and the other methods have spin only where it found one. Wavenumbers are with the slab held still, so by the reduced mass the stretch of a bond to one of its atoms is too low, by up to about half where that atom is much the lighter. Reactants and products are each at their lowest found, and apart, from runs that aren't among those timed here. Atoms count as bonded within 1.22 times the sum of their covalent radii plus 0.1 Å, and hollows of different stacking aren't told apart.", "search": "The learned potential PET-MAD began 18 scans and 40 guesses with the bonds half made, and refined the lowest, which it also tried at 24 other places. Another learned potential climbed from 32 copies of the lowest tops. DFT tried 4 of the lowest paths, and a lower one may exist. Moves between sites and conformers are taken to be faster than the step. One calculator jumped between all these structures, which is the likely cause of any warning on its trajectory's energy.", "known_errors": ["Against 15 barriers of small molecules on Ru, Rh, Ir and NiAl, derived from measurements (three are those of functionals that match molecular beams, one of them RPBE), the mean absolute error was 0.41 eV (46% of the mean size) in rev-vdW-DF2, 0.50 (55%) in r²SCAN+rVV10, 0.35 (39%) in optB88-vdW and 0.16 (18%) in RPBE. On average rev-vdW-DF2 put the 7 from the gas 0.56 eV (77%) too low, the 5 splittings on the surface 0.29 eV (31%) too low and the 3 recombinations 0.28 eV (22%) too high. In rev-vdW-DF2, 29 differences between them of over 0.2 eV (0.87 on average) were 58% off, and 86% had the right sign. So rev-vdW-DF2 missed our pass mark (0.2 eV and 25%, with differences under 50% off and 85% right in sign). RPBE met it. Trends between faces are barely tested. No measured case had a halogen, a precursor or a large ligand, or was on Mo or a silicide.", "In all 26 whole reactions that were checked against tabulated enthalpies (of metal halides, carbonyls and RuO₄), all four methods put the way from the gaseous precursor to the film too far uphill, by a mean 1.6 to 1.9 eV a molecule (47% to 57% of the mean size). Their spread doesn't show this error, and how it's shared among the steps is unknown.", "A random 162 steps were searched again on PET-MAD alone, about three times as hard and from another seed. In rev-vdW-DF2 its top was over 0.1 eV lower (about 14% of a typical barrier) in 24, and that much higher in 11. Only 10 of the lower ones were converged saddles that lead to the products, and those were at most 0.5 eV lower.", "As a test of the program alone, VASP made r²SCAN+rVV10 single points on the same structures for 1099 steps of smaller fragments without spin. Its barriers differed from our DFT code's by a mean 0.004 eV (0.6% of their mean size), and by at most 0.03."], "outcome": "The top is a saddle that was converged on DFT's forces, with a negative curvature along its mode. DFT relaxations from its two sides gave the structures before and after it. Those could stop at 0.05 eV/Å, so either may be a shelf and no true minimum.", "top_above_the_reactants_eV": {"rev-vdW-DF2": 1.82, "r²SCAN+rVV10": 1.83, "optB88-vdW": 1.76, "RPBE": 1.79, "range": "0.07 eV, 4% of their mean size (0.07 eV without RPBE)"}, "reaction_energy_eV": {"rev-vdW-DF2": 1.51, "r²SCAN+rVV10": 1.54, "optB88-vdW": 1.49, "RPBE": 1.68, "range": "0.19 eV, 12% of their mean size (0.05 eV without RPBE)", "signs": "agree"}, "rates": {"about": "By transition-state theory, at kT/h over the highest in free energy of the top and the two sides, with no tunnelling, diffusion or count of equivalent paths. Where two fragments meet, a constant is per site, and is to be multiplied by both coverages. The adsorbate's atoms vibrate harmonically on a rigid slab, with imaginary modes and those under 50 cm⁻¹ raised to that, which understates the entropy of what is loosely bound.", "°C": [200, 300, 400], "forward": {"rev-vdW-DF2_zero_point_change_to_the_top_eV": -0.02, "rev-vdW-DF2_prefactor_over_the_top_at_300_°C_per_s": "1.1e+13", "log10_rate_constant_per_s": {"rev-vdW-DF2": [-6.1, -2.7, -0.3], "r²SCAN+rVV10": [-6.3, -2.9, -0.5], "optB88-vdW": [-5.5, -2.2, 0.1], "RPBE": [-5.8, -2.5, -0.1], "range": [0.8, 0.7, 0.6], "range_without_RPBE": [0.8, 0.7, 0.6]}}, "backward": {"rev-vdW-DF2_zero_point_change_to_the_top_eV": 0.0, "rev-vdW-DF2_prefactor_over_the_top_at_300_°C_per_s": "7.3e+12", "log10_rate_constant_per_s": {"rev-vdW-DF2": [9.6, 10.2, 10.6], "r²SCAN+rVV10": [9.7, 10.3, 10.7], "optB88-vdW": [9.9, 10.5, 10.8], "RPBE": [11.7, 12.0, 12.1], "range": [2.1, 1.8, 1.5], "range_without_RPBE": [0.3, 0.3, 0.2]}}}, "in_rev-vdW-DF2": {"apart": {"MoO(NH2)*": "Mo to 4 Mo; N to 1 Mo; O to 1 Mo", "Mo(NH2)*": "Mo to 5 Mo and 1 N; N to 1 Mo", "O*": "O to 3 Mo"}, "along_the_path": {"before": {"eV_against_the_top_on_the_structures_mesh": -1.6, "parting_Mo1–O5_Å": 1.83, "bonded": "Mo to 4 Mo; N to 1 Mo; O to 1 Mo"}, "top": {"eV_against_the_top_on_the_structures_mesh": 0.0, "parting_Mo1–O5_Å": 2.88, "bonded": "Mo to 5 Mo; N to 1 Mo; O to 1 Mo"}, "after": {"eV_against_the_top_on_the_structures_mesh": -0.01, "parting_Mo1–O5_Å": 3.11, "bonded": "Mo to 5 Mo; N to 1 Mo; O to 1 Mo"}}, "at_the_top": {"bonds_to_the_slab_Å": {"Mo1–Mo(s)": [2.4, 2.49, 2.56, 2.63, 3.01], "N2–Mo(s)": [2.18], "O5–Mo(s)": [1.72]}, "own_bonds_Å": {"Mo1–N2": 2.12, "N2–H3": 1.02, "N2–H4": 1.02}, "bader_charge_e": -0.94, "bader_charges_e": {"Mo1": 0.39, "N2": -1.19, "H3": 0.36, "H4": 0.35, "O5": -0.85}, "work_function_eV": {"clean": 4.15, "with_it": 4.11}, "d_band_centre_of_the_bonded_atoms_when_clean_eV": -0.33, "largest_move_of_a_slab_atom_Å": 0.53, "wavenumbers_cm-1": "64i 103 145 162 167 199 319 515 573 672 688 820 1484 3344 3430", "structure_Å": "Mo1 0.00 0.00 1.04; N2 1.29 -1.41 1.97; H3 0.92 -2.21 2.48; H4 2.15 -1.10 2.42; O5 -2.04 1.87 1.84; Mo(s) -0.11 -0.08 -1.97; Mo(s) -1.61 -1.49 -0.27; Mo(s) 1.36 1.48 -0.28; Mo(s) -1.92 1.57 0.14; Mo(s) 1.43 -1.63 -0.20"}}, "run_times": ["a search for a fragment's poses with the learned potential PET-MAD (113 atoms): 949 s on 16 vCPUs (Intel Xeon).", "a search for a step's saddles with the learned potential PET-MAD (113 atoms): 746 s on 16 vCPUs (Intel Xeon).", "rev-vdW-DF2 search for a saddle and its ends in our DFT code, with the learned potential PET-MAD choosing the steps, 2 runs (113 atoms): 3,001 to 3,122 s each on 16 vCPUs (Intel Xeon).", "rev-vdW-DF2 relaxation of a slab in our DFT code (108 atoms): 56 s on 16 vCPUs (AMD EPYC).", "rev-vdW-DF2 single point on a slab in our DFT code, with a search for lower electronic states, 3 runs (108 to 113 atoms): 35 to 473 s each on 16 vCPUs (AMD EPYC, Intel Xeon).", "r²SCAN+rVV10 single point on a slab in our DFT code, with a search for lower electronic states, 2 runs (108 to 113 atoms): 237 to 332 s each on 16 vCPUs (AMD EPYC, Intel Xeon).", "optB88-vdW single point on a slab in our DFT code, with a search for lower electronic states, 2 runs (108 to 113 atoms): 68 to 247 s each on 16 vCPUs (AMD EPYC, Intel Xeon).", "RPBE single point on a slab in our DFT code, with a search for lower electronic states, 2 runs (108 to 113 atoms): 73 to 180 s each on 16 vCPUs (Intel Xeon).", "searches for saddles and their ends with a learned potential, and not DFT (113 atoms): 26 s on one shared H100.", "rev-vdW-DF2 force constants of an adsorbate by finite differences in our DFT code (113 atoms): 2,151 s on 16 vCPUs (Intel Xeon)."]}